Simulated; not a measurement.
{"material": "amorphous Zr₁O₁.₄₅N₀.₃₆ on monolayer MoTe₂", "family": "amorphous insulators on monolayer channels", "design": {"channel": "MoTe2", "host": "Zr", "guest": null, "share": 0.5, "nitrogen": 0.2}, "what": "one periodic stack of amorphous Zr₁O₁.₄₅N₀.₃₆ and monolayer MoTe₂, with two interfaces", "formula": "Mo12Zr49H8N18O75Te24", "method": "A stack is periodic, with one perfect trigonal prismatic sheet of 12 formula units between the two faces of a film of the insulator. The film was melted and quenched alone by the learned potential PET-MAD, with every mass set to 25 u, and four hydrogens on each face, which extra anions balance (two H₂O in an oxide). Restraints kept it within 21 Å, the anions apart, and each hydrogen on an anion near its face. That potential, with D3's dispersion, laid the sheet on the film and set the stack's height. Then r²SCAN+rVV10 relaxed its atoms for up to about eight steps at Γ, and r²SCAN at one other k-point lined up the sheet and the film's middle by the potentials at their atoms. The insulator's edges are medians over 6 cells of the glass alone, which PET-MAD quenched and r²SCAN relaxed. They are from PBE0 with 1/ε∞ of exact exchange, in one snapshot of PET-MAD's zero-point and 300 K vibrations. The sheet is cut from the 2H crystal, as r²SCAN+rVV10 relaxes that. Its edges are the free sheet's in HSE06, each moved as spin–orbit coupling moves r²SCAN's. The code is our DFT code, but for the crystal, the spin–orbit shifts and the glass's ε∞, which are VASP's.", "check_against_measurements": {"summary": "This method failed its check, against 20 barriers for holes by photoemission on MoS₂ and WS₂ of one or more layers. A change of insulator was 1.31 eV off (root mean square), where 0.5 was allowed and predicting no change gives 1.28. The values were 1.0 eV off, and the worst, one each of TiO₂ and ZnO, 2.5 eV. Three changes of channel on silica were 0.95 eV off, against 0.57. Six conduction edges by internal photoemission were from 0.4 eV too low to 1.4 eV too high. These figures are from before hydrogen was tethered to the anions in the melt. The channel's gap, which the barrier for electrons subtracts, is unchecked, as are the density, the permittivity and the bonds.", "properties": {}}, "caveats": ["The barriers rest on the dipoles of the film's faces, which the potential and the assumed amount of hydrogen set, and the standard errors leave that out. The potential feels no long-range field, and nothing keeps a film unpolarised. So a stack's barriers are for the film's middle, between faces whose own can differ by 2 eV. An insulator that is grown on a sheet may meet it quite differently, and its screening of the sheet's gap isn't included.", "A stack has a gap if r²SCAN gives it over 0.3 eV at its one k-point. The others are averaged in, and the mean is unsound if they are the majority.", "By our own rule, a cell is partly crystallised if its cations' strongest Bragg peak is over half a perfect crystal's. Glassy ones have 0.15 to 0.4 of it, and some lie between.", "The hybrid's gaps of these glasses can miss those of real films by about 2 eV either way. Silica's is 9.9 eV against a measured 8.9 (Afanas'ev and Stesmans, 2000).", "The quick quench leaves defects in some films, such as molecules of water, or silicon with under four anions."], "this_stack": {"electron_barrier_ev": 0.814, "hole_barrier_ev": 1.951, "r2scan_gap_at_one_k_point_ev": 1.507}, "mean_of_all_stacks": {"electron_barrier_ev": 1.17, "hole_barrier_ev": 1.595, "percent_with_a_gap": 100.0}, "partly_crystallised": false, "strongest_bragg_peak_of_the_cations": 0.393, "closest_pair_across_without_hydrogen": {"atoms": "Te–Zr", "angstrom": 3.21}, "hydrogens_on_no_anion": 0, "oxygens_with_two_or_more_hydrogens": 0, "quench_ps": 14.1, "structure_from_learned_potential": {"lattice_angstrom": [[12.271, 0.0, 0.0], [-6.135, 10.627, 0.0], [0.0, 0.0, 24.011]], "sites_fractional": [["Mo", 0.1932, 0.6718, 0.0767], ["Te", 0.861, 0.3366, 0.0005], ["Te", 0.864, 0.3405, 0.1504], ["Mo", 0.3644, 0.0073, 0.08], ["Te", 0.029, 0.6744, 0.0008], ["Te", 0.0265, 0.6709, 0.1514], ["Mo", 0.1964, 0.1739, 0.0781], ["Te", 0.8641, 0.8398, 0.0007], ["Te", 0.8588, 0.836, 0.1509], ["Mo", 0.3606, 0.5052, 0.0746], ["Te", 0.0296, 0.17, 0.0012], ["Te", 0.0276, 0.1726, 0.1512], ["Mo", 0.5292, 0.8397, 0.0766], ["Te", 0.1937, 0.5068, 0.9999], ["Te", 0.1937, 0.5038, 0.1494], ["Mo", 0.5288, 0.3381, 0.0759], ["Te", 0.2005, 0.0078, 0.0054], ["Te", 0.1942, 0.0061, 0.1533], ["Mo", 0.6962, 0.6721, 0.0741], ["Te", 0.3612, 0.3372, 0.0013], ["Te", 0.3645, 0.3424, 0.1512], ["Mo", 0.8613, 0.0045, 0.0765], ["Te", 0.5279, 0.6732, 0.0003], ["Te", 0.5302, 0.6708, 0.1486], ["Mo", 0.6967, 0.1713, 0.0775], ["Te", 0.3601, 0.8406, 0.0045], ["Te", 0.3615, 0.8365, 0.1528], ["Mo", 0.8631, 0.5057, 0.0747], ["Te", 0.5309, 0.1694, 0.0033], ["Te", 0.5317, 0.1757, 0.1528], ["Mo", 0.0283, 0.839, 0.0773], ["Te", 0.6948, 0.5038, 0.0], ["Te", 0.6975, 0.5059, 0.1485], ["Mo", 0.0287, 0.3382, 0.075], ["Te", 0.6956, 0.0051, 0.0014], ["Te", 0.6951, 0.0041, 0.1523], ["Zr", 0.4367, 0.3925, 0.485], ["N", 0.7376, 0.1051, 0.5214], ["N", 0.4191, 0.2297, 0.4309], ["Zr", 0.6927, 0.1324, 0.6148], ["Zr", 0.8, 0.8727, 0.3136], ["O", 0.0093, 0.048, 0.6677], ["O", 0.2357, 0.0757, 0.7971], ["N", 0.2101, 0.2695, 0.715], ["O", 0.6883, 0.7609, 0.5862], ["Zr", 0.5379, 0.9427, 0.8018], ["O", 0.5607, 0.5185, 0.4274], ["N", 0.1082, 0.1405, 0.3529], ["O", 0.0527, 0.7688, 0.3702], ["Zr", 0.9632, 0.9769, 0.4645], ["O", 0.721, 0.6213, 0.7265], ["Zr", 0.7466, 0.346, 0.4083], ["Zr", 0.1702, 0.0779, 0.7181], ["O", 0.0168, 0.5577, 0.8592], ["O", 0.384, 0.2526, 0.5506], ["Zr", 0.8735, 0.6778, 0.3967], ["Zr", 0.1277, 0.7868, 0.455], ["Zr", 0.9404, 0.4926, 0.5221], ["O", 0.5182, 0.0995, 0.7958], ["O", 0.3687, 0.0237, 0.5205], ["Zr", 0.0404, 0.2463, 0.6763], ["N", 0.3783, 0.6905, 0.5736], ["O", 0.5789, 0.1937, 0.5643], ["O", 0.2526, 0.2981, 0.849], ["O", 0.351, 0.7213, 0.2992], ["O", 0.3361, 0.5967, 0.7997], ["O", 0.976, 0.6622, 0.6727], ["Zr", 0.2772, 0.1038, 0.4825], ["Zr", 0.2052, 0.5316, 0.5694], ["O", 0.1198, 0.0879, 0.5177], ["O", 0.9667, 0.9147, 0.2814], ["N", 0.7428, 0.9918, 0.3497], ["Zr", 0.0864, 0.8749, 0.8166], ["N", 0.6208, 0.1419, 0.4175], ["O", 0.1298, 0.679, 0.5273], ["N", 0.9122, 0.8194, 0.6273], ["N", 0.4767, 0.7168, 0.3924], ["Zr", 0.6323, 0.7115, 0.4283], ["O", 0.4857, 0.9935, 0.3174], ["Zr", 0.502, 0.6146, 0.5892], ["N", 0.7781, 0.5051, 0.3659], ["O", 0.986, 0.949, 0.7705], ["N", 0.2613, 0.3191, 0.4487], ["O", 0.3672, 0.533, 0.2565], ["Zr", 0.9013, 0.4732, 0.6648], ["Zr", 0.6695, 0.8989, 0.5309], ["O", 0.6011, 0.5217, 0.2621], ["Zr", 0.8366, 0.2536, 0.7621], ["O", 0.881, 0.3015, 0.4053], ["O", 0.1782, 0.4459, 0.3669], ["O", 0.1073, 0.8733, 0.7237], ["O", 0.0491, 0.5373, 0.6046], ["Zr", 0.8183, 0.7118, 0.5536], ["N", 0.4312, 0.838, 0.7321], ["Zr", 0.2398, 0.8138, 0.7252], ["O", 0.4322, 0.2013, 0.8864], ["O", 0.7796, 0.8604, 0.7151], ["O", 0.47, 0.4666, 0.6438], ["Zr", 0.0835, 0.7428, 0.6], ["Zr", 0.3776, 0.0958, 0.6043], ["N", 0.6401, 0.9398, 0.615], ["O", 0.7452, 0.9098, 0.4525], ["Zr", 0.8575, 0.5213, 0.8228], ["O", 0.6169, 0.5175, 0.5485], ["O", 0.8638, 0.136, 0.6285], ["O", 0.5004, 0.6964, 0.6672], ["O", 0.1925, 0.9366, 0.5975], ["O", 0.8016, 0.7274, 0.4683], ["Zr", 0.8978, 0.7709, 0.7137], ["O", 0.1058, 0.4068, 0.7942], ["O", 0.2375, 0.5389, 0.4793], ["O", 0.7162, 0.691, 0.3545], ["O", 0.1422, 0.6274, 0.7355], ["O", 0.9158, 0.8891, 0.3857], ["Zr", 0.937, 0.1732, 0.5418], ["O", 0.105, 0.9707, 0.8865], ["Zr", 0.7879, 0.1042, 0.4195], ["O", 0.2099, 0.8093, 0.8114], ["N", 0.9666, 0.1524, 0.4562], ["O", 0.5462, 0.3122, 0.7604], ["O", 0.9306, 0.152, 0.7479], ["O", 0.2096, 0.4344, 0.6368], ["Zr", 0.293, 0.2531, 0.3712], ["Zr", 0.8093, 0.9324, 0.6387], ["Zr", 0.4925, 0.6865, 0.7514], ["N", 0.7743, 0.3026, 0.8388], ["Zr", 0.2943, 0.3251, 0.6177], ["Zr", 0.2545, 0.1467, 0.8729], ["O", 0.8664, 0.5782, 0.57], ["O", 0.4933, 0.0303, 0.6399], ["O", 0.6975, 0.1906, 0.6999], ["Zr", 0.2637, 0.3954, 0.7823], ["Zr", 0.8257, 0.9738, 0.7872], ["Zr", 0.5476, 0.8717, 0.3277], ["O", 0.4589, 0.5021, 0.7554], ["Zr", 0.3463, 0.5598, 0.3373], ["N", 0.1408, 0.9631, 0.4351], ["O", 0.8494, 0.4406, 0.7494], ["O", 0.7263, 0.0701, 0.7963], ["O", 0.685, 0.464, 0.8527], ["O", 0.0936, 0.2246, 0.5932], ["O", 0.6224, 0.8258, 0.7978], ["Zr", 0.1178, 0.3576, 0.4404], ["N", 0.8824, 0.9753, 0.549], ["O", 0.3536, 0.4541, 0.5498], ["Zr", 0.3799, 0.7195, 0.4702], ["O", 0.958, 0.6091, 0.4542], ["Zr", 0.6616, 0.3863, 0.5801], ["N", 0.4525, 0.8608, 0.875], ["Zr", 0.6064, 0.4797, 0.3404], ["O", 0.5835, 0.2959, 0.3373], ["Zr", 0.4712, 0.1236, 0.3603], ["Zr", 0.5124, 0.1522, 0.7159], ["O", 0.0239, 0.3755, 0.5175], ["Zr", 0.1625, 0.5883, 0.8107], ["O", 0.5118, 0.9012, 0.4976], ["O", 0.2949, 0.0884, 0.336], ["Zr", 0.5881, 0.2806, 0.8399], ["Zr", 0.0617, 0.9968, 0.5912], ["O", 0.8115, 0.3454, 0.5953], ["O", 0.9585, 0.3496, 0.6931], ["O", 0.8696, 0.9761, 0.866], ["O", 0.2879, 0.7962, 0.4339], ["Zr", 0.5786, 0.459, 0.7075], ["O", 0.544, 0.6972, 0.502], ["O", 0.7204, 0.4583, 0.6559], ["O", 0.5044, 0.264, 0.6502], ["O", 0.7535, 0.388, 0.4911], ["O", 0.2547, 0.7853, 0.6414], ["O", 0.627, 0.8067, 0.2765], ["O", 0.3285, 0.0428, 0.6994], ["Zr", 0.0955, 0.962, 0.3446], ["O", 0.2379, 0.138, 0.6333], ["Zr", 0.5576, 0.0832, 0.4955], ["O", 0.0121, 0.8179, 0.5299], ["O", 0.4063, 0.4258, 0.3398], ["O", 0.9266, 0.7083, 0.7999], ["Zr", 0.4477, 0.8294, 0.6413], ["H", 0.0397, 0.1551, 0.3373], ["H", 0.5284, 0.5292, 0.2517], ["H", 0.2919, 0.7487, 0.3079], ["H", 0.3648, 0.5987, 0.2357], ["H", 0.4751, 0.808, 0.8996], ["H", 0.9395, 0.97, 0.8811], ["H", 0.7976, 0.2672, 0.8724], ["H", 0.3823, 0.8696, 0.8922]]}, "structure_after_r2scan": {"lattice_angstrom": [[12.271, 0.0, 0.0], [-6.135, 10.627, 0.0], [0.0, 0.0, 24.011]], "sites_fractional": [["Mo", 0.2451, 0.723, 0.0721], ["Te", 0.9128, 0.3875, 0.9973], ["Te", 0.9163, 0.3902, 0.1466], ["Mo", 0.4187, 0.0611, 0.0743], ["Te", 0.0813, 0.7245, 0.9961], ["Te", 0.0804, 0.7218, 0.1483], ["Mo", 0.2464, 0.2235, 0.0727], ["Te", 0.9125, 0.8869, 0.9989], ["Te", 0.9114, 0.8866, 0.1471], ["Mo", 0.4133, 0.5564, 0.0712], ["Te", 0.0799, 0.2194, 0.9963], ["Te", 0.0804, 0.2228, 0.1478], ["Mo", 0.5824, 0.8882, 0.0731], ["Te", 0.2462, 0.5568, 0.9963], ["Te", 0.2447, 0.5548, 0.1453], ["Mo", 0.5835, 0.3893, 0.0723], ["Te", 0.2494, 0.0569, 0.0009], ["Te", 0.2471, 0.0568, 0.1482], ["Mo", 0.7448, 0.7194, 0.0722], ["Te", 0.4152, 0.3894, 0.9976], ["Te", 0.4146, 0.3898, 0.1461], ["Mo", 0.9142, 0.0558, 0.0727], ["Te", 0.5806, 0.7229, 0.9965], ["Te", 0.579, 0.7192, 0.147], ["Mo", 0.7475, 0.2214, 0.0734], ["Te", 0.4161, 0.8934, 0.0006], ["Te", 0.4144, 0.8887, 0.1478], ["Mo", 0.9165, 0.5577, 0.0715], ["Te", 0.5854, 0.224, 0.9978], ["Te", 0.5841, 0.226, 0.1494], ["Mo", 0.0802, 0.8872, 0.0731], ["Te", 0.7486, 0.5561, 0.9968], ["Te", 0.75, 0.5556, 0.1474], ["Mo", 0.0804, 0.3869, 0.0709], ["Te", 0.7474, 0.055, 0.9977], ["Te", 0.7479, 0.0544, 0.1485], ["Zr", 0.413, 0.3757, 0.4883], ["N", 0.7293, 0.0985, 0.5204], ["N", 0.3893, 0.2092, 0.436], ["Zr", 0.6814, 0.1274, 0.6176], ["Zr", 0.7869, 0.8592, 0.318], ["O", 0.9909, 0.0396, 0.6693], ["O", 0.2225, 0.0628, 0.7974], ["N", 0.1983, 0.2595, 0.7154], ["O", 0.6796, 0.7538, 0.5866], ["Zr", 0.5188, 0.9196, 0.8026], ["O", 0.5329, 0.4949, 0.4269], ["N", 0.0772, 0.0994, 0.378], ["O", 0.042, 0.7508, 0.3684], ["Zr", 0.9666, 0.9848, 0.4557], ["O", 0.6967, 0.6096, 0.7207], ["Zr", 0.7273, 0.3364, 0.4082], ["Zr", 0.151, 0.0645, 0.7203], ["O", 0.0222, 0.5608, 0.8568], ["O", 0.3627, 0.2351, 0.5542], ["Zr", 0.8578, 0.6561, 0.3977], ["Zr", 0.1137, 0.7661, 0.4527], ["Zr", 0.9313, 0.4839, 0.5239], ["O", 0.5069, 0.0815, 0.8016], ["O", 0.3697, 0.0092, 0.5257], ["Zr", 0.0276, 0.238, 0.6779], ["N", 0.3669, 0.6812, 0.5749], ["O", 0.5694, 0.1913, 0.5685], ["O", 0.2445, 0.2877, 0.8501], ["O", 0.3403, 0.7085, 0.3006], ["O", 0.3421, 0.5907, 0.7902], ["O", 0.9596, 0.6499, 0.6727], ["Zr", 0.263, 0.0721, 0.4896], ["Zr", 0.193, 0.5213, 0.5723], ["O", 0.1092, 0.0802, 0.5131], ["O", 0.9589, 0.9176, 0.2863], ["N", 0.7258, 0.9692, 0.3592], ["Zr", 0.0691, 0.862, 0.8174], ["N", 0.6042, 0.133, 0.4195], ["O", 0.1077, 0.6702, 0.5281], ["N", 0.9116, 0.8148, 0.6257], ["N", 0.4605, 0.6955, 0.3937], ["Zr", 0.6179, 0.6892, 0.4303], ["O", 0.4715, 0.9791, 0.3223], ["Zr", 0.4914, 0.6032, 0.5905], ["N", 0.7582, 0.4901, 0.3624], ["O", 0.9721, 0.9386, 0.771], ["N", 0.2508, 0.3286, 0.4472], ["O", 0.3857, 0.5409, 0.258], ["Zr", 0.8883, 0.4614, 0.6653], ["Zr", 0.6626, 0.8904, 0.5299], ["O", 0.5882, 0.5058, 0.2598], ["Zr", 0.8198, 0.2399, 0.763], ["O", 0.8608, 0.2921, 0.4024], ["O", 0.1601, 0.4384, 0.365], ["O", 0.0883, 0.8611, 0.723], ["O", 0.0386, 0.5327, 0.6058], ["Zr", 0.8081, 0.7059, 0.5505], ["N", 0.4217, 0.8453, 0.7297], ["Zr", 0.2266, 0.8097, 0.724], ["O", 0.4226, 0.1909, 0.8866], ["O", 0.765, 0.8485, 0.7148], ["O", 0.4553, 0.4563, 0.647], ["Zr", 0.0674, 0.7398, 0.5998], ["Zr", 0.3646, 0.0855, 0.6089], ["N", 0.6295, 0.9341, 0.6145], ["O", 0.7476, 0.8856, 0.4578], ["Zr", 0.8554, 0.5098, 0.824], ["O", 0.5928, 0.5024, 0.55], ["O", 0.8516, 0.1313, 0.6304], ["O", 0.4903, 0.6904, 0.6676], ["O", 0.1786, 0.9354, 0.5848], ["O", 0.7657, 0.6721, 0.4673], ["Zr", 0.8811, 0.7544, 0.7127], ["O", 0.1116, 0.4125, 0.7983], ["O", 0.2227, 0.5351, 0.4819], ["O", 0.6962, 0.6737, 0.3547], ["O", 0.1388, 0.6235, 0.7366], ["O", 0.9023, 0.8547, 0.389], ["Zr", 0.9258, 0.1665, 0.5427], ["O", 0.0921, 0.9587, 0.8866], ["Zr", 0.776, 0.1029, 0.4218], ["O", 0.2007, 0.8082, 0.8095], ["N", 0.952, 0.154, 0.4568], ["O", 0.5424, 0.2949, 0.7647], ["O", 0.921, 0.1464, 0.751], ["O", 0.1874, 0.4171, 0.6386], ["Zr", 0.2721, 0.2327, 0.3781], ["Zr", 0.7969, 0.9254, 0.6392], ["Zr", 0.5051, 0.6655, 0.7496], ["N", 0.774, 0.2937, 0.8404], ["Zr", 0.2811, 0.3114, 0.6226], ["Zr", 0.2448, 0.135, 0.8738], ["O", 0.8495, 0.5686, 0.5692], ["O", 0.4833, 0.0233, 0.6411], ["O", 0.6815, 0.1813, 0.7006], ["Zr", 0.258, 0.3875, 0.7838], ["Zr", 0.8131, 0.9638, 0.788], ["Zr", 0.5328, 0.8557, 0.331], ["O", 0.4549, 0.4798, 0.7588], ["Zr", 0.3329, 0.5437, 0.3375], ["N", 0.1425, 0.9462, 0.4345], ["O", 0.8313, 0.4289, 0.7494], ["O", 0.708, 0.0531, 0.7933], ["O", 0.6829, 0.453, 0.8547], ["O", 0.0838, 0.208, 0.5942], ["O", 0.6112, 0.8116, 0.7992], ["Zr", 0.1066, 0.3608, 0.4406], ["N", 0.8739, 0.9747, 0.5516], ["O", 0.3361, 0.4429, 0.5539], ["Zr", 0.3731, 0.7102, 0.4718], ["O", 0.9451, 0.5825, 0.4503], ["Zr", 0.6592, 0.3848, 0.574], ["N", 0.4042, 0.8045, 0.8682], ["Zr", 0.5849, 0.4645, 0.3382], ["O", 0.5608, 0.2804, 0.3421], ["Zr", 0.4507, 0.1062, 0.3628], ["Zr", 0.4927, 0.128, 0.7214], ["O", 0.0147, 0.3706, 0.5202], ["Zr", 0.1755, 0.5984, 0.812], ["O", 0.5103, 0.8951, 0.4927], ["O", 0.2762, 0.0752, 0.335], ["Zr", 0.5834, 0.2697, 0.8444], ["Zr", 0.049, 0.9991, 0.5906], ["O", 0.8087, 0.339, 0.5934], ["O", 0.9453, 0.3408, 0.6955], ["O", 0.8579, 0.9698, 0.8665], ["O", 0.2779, 0.7833, 0.4354], ["Zr", 0.5641, 0.432, 0.7071], ["O", 0.5323, 0.6871, 0.5037], ["O", 0.7043, 0.4373, 0.6535], ["O", 0.4731, 0.2448, 0.6609], ["O", 0.737, 0.3775, 0.4921], ["O", 0.2398, 0.7861, 0.639], ["O", 0.6208, 0.8043, 0.2784], ["O", 0.3093, 0.0211, 0.7001], ["Zr", 0.0845, 0.9348, 0.3455], ["O", 0.2196, 0.1206, 0.6373], ["Zr", 0.5518, 0.0775, 0.4984], ["O", 0.9876, 0.8026, 0.521], ["O", 0.3799, 0.3973, 0.338], ["O", 0.9101, 0.6943, 0.7972], ["Zr", 0.4371, 0.8237, 0.6415], ["H", 0.0198, 0.123, 0.3569], ["H", 0.5201, 0.5227, 0.2499], ["H", 0.2791, 0.7334, 0.3091], ["H", 0.3999, 0.6156, 0.2385], ["H", 0.4421, 0.7685, 0.8952], ["H", 0.9252, 0.9617, 0.8835], ["H", 0.7987, 0.2582, 0.8737], ["H", 0.3553, 0.8367, 0.8904]]}, "definitions": "The barrier for holes is the channel's valence edge less the insulator's, and that for electrons is the insulator's conduction edge less the channel's. By our own rule, the glass's valence edge passes over one filled level for every 20 anions, which in oxides usually puts it 0.2 to 0.7 eV under the highest, and with nitrogen can put it further. Its conduction edge passes over up to as many empty levels that are spread over fewer than ten atoms.", "run_times": ["r²SCAN and HSE06 on the channel in our DFT code, 2 runs (3 to 12 atoms): 17 to 235 s each on 16 vCPUs (AMD EPYC, Intel Xeon).", "melt, quench and vibrations of the glass with PET-MAD, 6 runs (101 atoms): 2,112 to 2,162 s each on 4 vCPUs (AMD EPYC).", "r²SCAN relaxation of the glass in our DFT code, 6 runs (101 atoms): 88 to 740 s each on 16 vCPUs (AMD EPYC).", "levels of the glass in our DFT code, once with HSE06 and twice with dielectric-dependent PBE0, 6 runs (101 atoms): 194 to 850 s each on 16 vCPUs (AMD EPYC, Intel Xeon).", "melt and quench of the film with PET-MAD, 16 runs (150 atoms): 984 to 2,582 s each on 4 vCPUs (AMD EPYC, Intel Xeon).", "relaxation of the sheet on the film with PET-MAD and D3, 16 runs (186 atoms): 273 to 672 s each on 4 vCPUs (AMD EPYC, Intel Xeon).", "r²SCAN+rVV10 relaxation of the stack in our DFT code, 16 runs (186 atoms): 106 to 257 s each on 16 vCPUs (AMD EPYC, Intel Xeon)."]}